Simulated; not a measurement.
{"material": "amorphous Si₅₂Al₃₆B₁₂ oxide", "family": "silicate glasses and oxynitrides", "design": {"base": "Si", "second": "B", "second_percent": 12, "third": "Al", "third_percent": 36, "fourth": null, "fourth_percent": 0, "nitrogen": 0}, "nominal_atomic_percent": {"Al": 13.04, "B": 4.35, "O": 63.77, "Si": 18.84}, "method": "One cell of this glass, which learned potentials quenched from the melt and DFT then relaxed. One cell's values scatter about the glass's. Springs kept the hot anions from pairing. So fast a quench leaves more disorder than a real glass has, and the composition may really crystallise or unmix. VASP then calculated the cells in r²SCAN+rVV10 at one k-point, without spin. A learned potential proposes how the ions follow a strain or a field, and directions in which it slides are pinned. That can leave one cell's modulus a fifth too high. The moduli are Voigt's averages, an upper bound. Neighbours are counted within 1.32 times the cation's usual distance to its three nearest anions, and their means are over the cations. The mean bond length averages each kind of bond's median. The formation energy is from the elements' crystals and molecules, with no correction. The electrons' responses are plain r²SCAN's. The spectrum is of independent electrons on a finer mesh, with the empty bands raised by HSE06's shift. Tauc's line is fitted where α is 30,000 to 200,000 per cm, and no gap is given where it ends well below the cells' lowest transitions. The index is at 633 nm, from ε∞ in a finite field, with that spectrum's dispersion.", "check_against_measurements": {"summary": "Against measurements on dense films and bulk glasses of oxides and oxynitrides, this method's mean error, and its root-mean-square error in a change, were: density 1% low and 5% (45 cases); Young's modulus 18% low and 21% (29 cases); index 1% high and 3% (34 cases); dielectric constant κ 3% low and 37% (76 cases); Tauc gap 13% low and 23% (31 cases, and 1 with no value). Over amorphous materials of all sorts, they were 1% high and 2% for 50 bond lengths, and 1% high and 13% for 53 coordination numbers. No formation energy or thermal conductivity was compared.", "properties": {"density": {"bar": "met", "least_change_taken_as_resolved": "12%"}, "Young's modulus": {"bar": "missed, with an error in a change of 21% (23% among films), against a bar of 11% and 64% for predicting no change", "least_change_taken_as_resolved": "26%"}, "refractive index": {"bar": "missed, with an error in a change of 4.1% among films, against a bar of 3.5% and 19% for predicting no change", "least_change_taken_as_resolved": "7%"}, "dielectric constant κ": {"bar": "missed, with an error in a change of 37% (45% among films), against a bar of 15% and 90% for predicting no change", "least_change_taken_as_resolved": "57%"}, "Tauc gap": {"bar": "missed, with an error in a change of 23%, against a bar of 9% and 39% for predicting no change", "least_change_taken_as_resolved": "26%"}, "mean bond length": {"bar": "missed, with an error in a change of 2.7% among films, against a bar of 2% and 22% for predicting no change", "least_change_taken_as_resolved": "4%"}, "mean coordination number": {"bar": "missed, with an error in a change of 13% (15% among films), against a bar of 10% and 69% for predicting no change", "least_change_taken_as_resolved": "17%"}}}, "atoms_in_the_cell": {"Al": 12, "B": 4, "O": 62, "Si": 19}, "density_g_per_cm3": 2.449, "youngs_modulus_gpa": 84.722, "mean_coordination": 4.029, "mean_bond_length_angstrom": 1.659, "formation_energy_ev_per_atom": -2.96, "static_dielectric_constant": 5.669, "refractive_index": 1.524, "tauc_gap_ev": 6.672, "bulk_modulus_gpa": 55.571, "shear_modulus_gpa": 34.0, "electronic_dielectric_constant": 2.297, "hse06_gap_between_levels_at_gamma_ev": 6.164, "failures": [], "structure_from_the_learned_potential": {"cubic_cell_side_angstrom": 10.882, "positions_angstrom": {"Al": [[6.667, 2.528, 8.102], [3.168, 7.67, 6.533], [5.96, 4.212, 4.071], [6.311, 4.043, 10.426], [7.14, 1.623, 5.494], [8.766, 10.543, 1.244], [6.389, 1.943, 2.287], [6.362, 0.232, 10.197], [4.513, 9.893, 3.77], [2.287, 2.766, 0.716], [2.698, 6.559, 9.355], [1.662, 5.479, 2.2]], "B": [[10.833, 3.816, 1.933], [7.256, 8.545, 0.175], [0.224, 5.51, 10.756], [1.697, 0.021, 3.224]], "O": [[2.904, 4.316, 1.587], [3.528, 1.855, 5.063], [2.49, 6.814, 2.774], [5.703, 1.813, 6.655], [8.432, 7.929, 10.821], [1.378, 5.922, 10.275], [5.327, 3.287, 9.115], [5.207, 3.344, 2.539], [9.931, 5.302, 10.084], [10.569, 8.038, 9.275], [2.913, 10.429, 3.493], [4.689, 8.262, 3.197], [0.843, 10.258, 2.37], [2.797, 3.015, 9.98], [4.132, 9.818, 1.003], [7.141, 1.239, 9.11], [0.687, 5.919, 5.29], [9.821, 3.888, 7.919], [9.22, 6.846, 4.63], [0.194, 5.251, 1.247], [5.0, 4.004, 5.48], [10.821, 8.083, 1.121], [7.168, 3.302, 0.919], [6.425, 9.789, 7.508], [5.293, 0.441, 2.809], [0.671, 2.872, 1.254], [0.307, 8.193, 3.861], [3.454, 2.972, 7.413], [5.17, 4.999, 0.407], [6.988, 5.579, 4.331], [3.625, 5.259, 8.737], [1.233, 1.184, 3.838], [0.656, 4.343, 3.238], [4.726, 5.62, 3.051], [3.052, 1.381, 1.392], [9.832, 10.183, 10.796], [3.48, 7.747, 10.35], [7.608, 4.14, 9.209], [1.891, 7.26, 7.881], [5.536, 1.213, 0.554], [6.039, 7.935, 0.211], [8.204, 1.276, 1.641], [10.654, 8.033, 6.558], [2.422, 9.146, 5.967], [1.161, 9.796, 8.113], [1.368, 3.279, 5.483], [7.25, 9.954, 0.387], [6.924, 2.503, 3.982], [5.137, 9.838, 9.621], [1.563, 0.814, 6.426], [7.219, 8.034, 5.678], [8.149, 5.585, 6.64], [7.678, 10.854, 5.465], [9.477, 3.577, 2.128], [9.209, 9.548, 2.574], [3.636, 6.747, 5.18], [9.396, 2.755, 10.44], [3.704, 10.663, 7.671], [5.288, 9.858, 5.284], [4.413, 8.082, 7.688], [7.846, 2.863, 6.678], [9.76, 3.969, 5.258]], "Si": [[3.701, 3.673, 8.848], [3.872, 6.964, 3.612], [10.677, 7.298, 5.102], [10.733, 8.993, 2.517], [4.617, 8.71, 10.817], [8.891, 4.142, 6.606], [8.695, 2.734, 1.019], [0.389, 4.38, 4.858], [9.235, 4.019, 9.418], [6.744, 9.592, 5.901], [1.906, 1.775, 5.178], [4.506, 4.613, 1.793], [4.336, 0.477, 1.442], [7.789, 6.541, 5.312], [9.973, 8.586, 10.68], [4.391, 2.698, 6.136], [2.23, 10.355, 7.007], [0.579, 8.294, 7.947], [4.886, 9.577, 7.957]]}}, "structure_relaxed_by_dft": {"cubic_cell_side_angstrom": 10.868, "positions_angstrom": {"Al": [[6.663, 2.525, 8.095], [3.163, 7.641, 6.529], [5.944, 4.21, 4.057], [6.29, 4.04, 10.402], [7.145, 1.63, 5.482], [8.744, 10.53, 1.246], [6.368, 1.934, 2.285], [6.337, 0.235, 10.199], [4.512, 9.881, 3.785], [2.269, 2.758, 0.718], [2.676, 6.534, 9.344], [1.66, 5.472, 2.193]], "B": [[10.804, 3.831, 1.94], [7.24, 8.53, 0.184], [0.2, 5.518, 10.755], [1.705, 0.033, 3.196]], "O": [[2.892, 4.308, 1.581], [3.54, 1.839, 5.04], [2.496, 6.811, 2.753], [5.707, 1.808, 6.643], [8.417, 7.918, 10.807], [1.358, 5.916, 10.268], [5.312, 3.284, 9.095], [5.19, 3.332, 2.53], [9.89, 5.303, 10.086], [10.548, 8.029, 9.256], [2.926, 10.425, 3.467], [4.696, 8.252, 3.205], [0.852, 10.251, 2.344], [2.786, 2.996, 9.969], [4.108, 9.8, 0.995], [7.123, 1.239, 9.113], [0.697, 5.92, 5.301], [9.827, 3.883, 7.917], [9.223, 6.831, 4.606], [0.174, 5.267, 1.264], [4.984, 4.002, 5.469], [10.818, 8.074, 1.107], [7.146, 3.304, 0.909], [6.438, 9.768, 7.507], [5.288, 0.427, 2.814], [0.656, 2.889, 1.252], [0.326, 8.189, 3.85], [3.443, 2.94, 7.399], [5.153, 4.999, 0.396], [6.981, 5.569, 4.329], [3.593, 5.238, 8.708], [1.238, 1.194, 3.818], [0.661, 4.351, 3.242], [4.722, 5.603, 3.051], [3.029, 1.382, 1.409], [9.807, 10.177, 10.781], [3.465, 7.727, 10.327], [7.591, 4.124, 9.186], [1.885, 7.246, 7.865], [5.511, 1.21, 0.571], [6.021, 7.92, 0.224], [8.177, 1.278, 1.645], [10.634, 8.038, 6.543], [2.437, 9.126, 5.958], [1.172, 9.782, 8.104], [1.399, 3.286, 5.476], [7.229, 9.944, 0.399], [6.907, 2.507, 3.973], [5.134, 9.816, 9.608], [1.569, 0.809, 6.404], [7.233, 8.026, 5.675], [8.166, 5.584, 6.631], [7.69, 10.85, 5.46], [9.445, 3.583, 2.142], [9.206, 9.537, 2.572], [3.626, 6.718, 5.173], [9.38, 2.748, 10.433], [3.715, 10.655, 7.658], [5.297, 9.85, 5.293], [4.415, 8.067, 7.669], [7.842, 2.862, 6.671], [9.766, 3.949, 5.256]], "Si": [[3.683, 3.652, 8.83], [3.87, 6.953, 3.608], [10.673, 7.297, 5.089], [10.732, 8.983, 2.504], [4.6, 8.694, 10.798], [8.894, 4.132, 6.601], [8.671, 2.738, 1.025], [0.406, 4.38, 4.861], [9.218, 4.012, 9.409], [6.761, 9.584, 5.899], [1.917, 1.776, 5.161], [4.493, 4.605, 1.785], [4.306, 0.466, 1.46], [7.793, 6.532, 5.3], [9.956, 8.58, 10.661], [4.391, 2.685, 6.124], [2.239, 10.342, 6.995], [0.576, 8.285, 7.933], [4.895, 9.56, 7.941]]}}, "run_times": ["melt and quench on the learned potential PET-MAD-S 1.6, 6 runs (97 to 102 atoms): 4,353 to 8,092 s each on 4 vCPUs (AMD EPYC, Intel Xeon).", "r²SCAN+rVV10 relaxation in VASP, 6 runs (97 to 102 atoms): 160 to 468 s each on 16 vCPUs (AMD EPYC, Intel Xeon).", "r²SCAN response to a field in VASP, 4 runs (97 to 102 atoms): 732 to 1,734 s each on 16 vCPUs (AMD EPYC, Intel Xeon).", "r²SCAN response to a field in VASP (again, by damped steps, as the Born charges had missed their sum rule), 2 runs (102 atoms): 1,702 to 2,540 s each on 16 vCPUs (AMD EPYC).", "r²SCAN+rVV10 force constants in VASP, 4 runs (97 to 102 atoms): 414 to 715 s each on 16 vCPUs (AMD EPYC, Intel Xeon).", "r²SCAN+rVV10 elastic constants in VASP, 6 runs (97 to 102 atoms): 672 to 2,057 s each on 16 vCPUs (AMD EPYC, Intel Xeon).", "HSE06 levels in VASP, 4 runs (97 to 102 atoms): 112 to 189 s each on 16 vCPUs (AMD EPYC, Intel Xeon).", "r²SCAN optical spectrum in VASP, 4 runs (97 to 102 atoms): 396 to 409 s each on 16 vCPUs (AMD EPYC, Intel Xeon)."]}